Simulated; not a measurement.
{"formula": "Ti5VFe4", "space_group": "P4/mmm", "property": "altermagnetism and spin splitting", "method": {"name": "r²SCAN", "program": "dft", "known_error": "Its classing of a given order agreed with a second analysis for all 137 antiferromagnets in our tests, so it is as sure as the calculated order and structure."}, "notes": ["In the calculated order, spins are opposed in all of the V–V pairs at 2.97 Å and in none at 4.19 Å. The real crystal's pattern can be another.", "The remaining notes are on the crystal's structure and ground state.", "r²SCAN puts the magnetic metals Cr, Fe and Co too low in energy beside many of their compounds, so one that has been made can seem unstable, most of all where that element is among its competing phases.", "r²SCAN can give a metal moments that are too large, or that the real one lacks, and can choose the wrong order."], "values": {"is_altermagnet": false, "largest_spin_moment_within_a_sphere_μB": 1.81}, "structure": {"cell": {"a": 2.965, "c": 15.108}, "sites": [["Ti", "1a", 0, 0, 0], ["Ti", "2g", 0, 0, 0.1937], ["Ti", "2g", 0, 0, 0.3873], ["V", "1d", 0.5, 0.5, 0.5], ["Fe", "2h", 0.5, 0.5, 0.0969], ["Fe", "2h", 0.5, 0.5, 0.2909]], "relaxed_in": "r²SCAN", "starting_structure": "a calculated one from the Alexandria database"}, "ground_state": {"method": "r²SCAN", "program": "dft", "energy_above_hull_meV_per_atom": 12, "magnetic_order": "antiferromagnetic"}, "notes_on_the_results": {"notes": ["It isn't an altermagnet, since a translation takes one spin's atoms to the other's, which makes the two spins' bands the same at every k-point. None of the orders that were searched is one."]}}